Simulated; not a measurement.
{"formula": "Ag2CdSiTe3S", "space_group": "Cm", "property": "relaxed structure and formation energy", "method": {"name": "r²SCAN+rVV10", "program": "dft", "known_error": "On compounds with a large volume per atom in our tests, it missed measured formation enthalpies by 0.06 eV per atom and volumes by 1.7% on average. Its competing phases and elements may have used any of our builds. Put on one zero, their energies agreed within 0.13 meV per atom in nine of ten, but about one magnetic run in fifty ended in another state."}, "notes": ["A learned potential took the relaxation's first steps, and DFT finished it. No distortion of lower symmetry was looked for, except any that an order of spins or orbitals brings, so the crystal may be unstable against one.", "The values with spin–orbit coupling rest on a further run, with no atom moved. All the others leave it out.", "The hull is built from a list of measured and predicted phases of these elements, in the same method. Most of those were relaxed by a learned potential and then loosely by DFT, which in a few left the potential's cell as it was.", "In our tests the cohesive energies of 22 transition metals missed by 0.4 eV per atom on average, and a compound carries its elements' errors in proportion.", "A label such as Te1 counts that element's sites, in the structure's order.", "The formation energy is relative to fcc Ag, hcp Cd, diamond Si, trigonal Te and orthorhombic S₈.", "Our list of phases has no other structure of this formula, so none was compared.", "r²SCAN+rVV10 puts Cu's and Ag's filled d levels too high, so such a compound's gap is typically 0.6 to 1.1 eV too narrow, and can close."], "structure": {"cell": {"a": 8.512, "b": 8.705, "c": 7.389, "beta": 124}, "sites": [["Ag", "4b", 0, 0.221, 0], ["Cd", "2a", 0.5042, 0, 0.465], ["Si", "2a", 0.0198, 0, 0.4628], ["Te", "2a", 0.6597, 0, 0.2077], ["Te", "4b", 0.1175, 0.2275, 0.7153], ["S", "2a", 0.1288, 0, 0.2621]], "relaxed_in": "r²SCAN+rVV10", "before_relaxation": {"source": "a calculated one from the Open Quantum Materials Database", "space_group": "Cm", "cell": {"a": 8.668, "b": 8.815, "c": 7.507, "beta": 124.27}, "sites": [["Ag", "4b", 0, 0.2215, 0], ["Cd", "2a", 0.4988, 0, 0.4682], ["Si", "2a", 0.0135, 0, 0.4648], ["Te", "2a", 0.6541, 0, 0.2116], ["Te", "4b", 0.1169, 0.2273, 0.7192], ["S", "2a", 0.12, 0, 0.2638]]}}, "values": {"formation_energy_eV_per_atom": -0.255, "energy_above_hull_meV_per_atom": 63, "cohesive_energy_eV_per_atom": 3.14, "band_gap_eV": 0.72, "gap_is_direct": false, "least_direct_gap_eV": 0.82, "density_g_per_cm3": 5.64, "volume_Å3_per_atom": 28.37, "magnetic_order": "none", "formation_energy_with_spin_orbit_eV_per_atom": -0.249, "band_gap_with_spin_orbit_eV": 0.68, "least_direct_gap_with_spin_orbit_eV": 0.73, "dimensions_of_bonding": 3, "is_polar": true, "nearest_neighbours_Å": {"Si–S": 2.14, "Ag–S": 2.51, "Si–Te": 2.52, "Cd–S": 2.66}, "neighbours": {"Ag": "1 S at 2.51 Å and 3 Te (1 at 2.75 and 2 at 2.79 Å) [AgSTe₃ tetrahedron, angles 97 to 122°]", "Cd": "1 S at 2.66 Å and 3 Te (2 at 2.83 and 1 at 2.86 Å) [CdSTe₃ tetrahedron, angles 103 to 119°]", "Si": "1 S at 2.14 Å and 3 Te (2 at 2.52 and 1 at 2.55 Å) [SiSTe₃ tetrahedron, angles 104 to 115°]", "Te1": "1 Si at 2.55 Å, 2 Ag at 2.79 Å and 1 Cd at 2.86 Å", "Te2": "1 Si at 2.52 Å, 2 Ag at 2.75 and 2.79 Å and 1 Cd at 2.83 Å", "S": "1 Si at 2.14 Å, 2 Ag at 2.51 Å and 1 Cd at 2.66 Å"}, "shortest_distances_of_other_pairs_Å": {"Ag–Si": 3.84, "Ag–Ag": 3.85}, "lowest_mixture_of_other_formulas": [{"formula": "Ag8SiTe6", "space_group": "Pmn2_1", "share_of_atoms": 0.469, "formation_energy_eV_per_atom": -0.085, "structure_is_from": "Alexandria"}, {"formula": "CdTe", "space_group": "F-43m", "share_of_atoms": 0.25, "formation_energy_eV_per_atom": -0.517, "structure_is_from": "the Materials Project"}, {"formula": "SiS2", "space_group": "P2_1/c", "share_of_atoms": 0.188, "formation_energy_eV_per_atom": -0.753, "structure_is_from": "the Materials Project"}, {"formula": "SiTe2", "space_group": "P2_1/c", "share_of_atoms": 0.094, "formation_energy_eV_per_atom": -0.082, "structure_is_by_analogy": true}], "energy_above_that_mixture_meV_per_atom": 63}, "notes_on_the_results": {"notes": ["Through its 3 Te and 1 S, Ag shares corners with 4 Ag (Ag–S/Te–Ag 100 to 121°), 4 Cd and 4 Si. Through its 3 Te and 1 S, Cd shares corners with 8 Ag and 4 Si. Through its 3 Te and 1 S, Si shares corners with 8 Ag and 4 Cd.", "The SiS₂ in the mixture lies 7 meV per atom below a measured form, which is in space group Ibam (COD 1010272).", "No moments survive from a start with parallel spins.", "The band gap is indirect, from the zone-boundary point k = (1, 0, −0.5) to Γ. The least direct gap lies at Γ. Here k is in the reciprocal axes of the conventional cell."]}, "run_times": {"relaxation_and_ground_state": ["The learned potential PET-MAD, first guess at the structure, which DFT may not use (8 atoms): 10 s on 4 vCPUs (Intel Xeon).", "r²SCAN+rVV10 single point, 4 runs (8 atoms): from 5 s (60 k-points) to 51 s (6×6×6 k-mesh) on 4 vCPUs, summing to 87 s.", "r²SCAN+rVV10 relaxation (8 atoms, 75 k-points, 7 steps): 21 s on 4 vCPUs (AMD EPYC 9R45).", "r²SCAN+rVV10 single point with band energies, 2 runs (8 atoms, 100 k-points): 24 s (bands at 22 k-points) and 34 s (bands at 178 k-points) on 4 vCPUs.", "r²SCAN+rVV10+SOC single point with band energies (8 atoms, 60 k-points, bands at 8 k-points): 3 s on one H100 GPU.", "Together these used 12 vCPU-minutes and 3 s of an H100."]}}